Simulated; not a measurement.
{"formula": "AgHf2(PO4)3", "space_group": "R-3c", "property": "electric field gradients and quadrupole couplings", "method": {"name": "r²SCAN", "program": "dft", "known_error": "In our tests on 74 crystals, 83 quadrupole couplings of various elements lay typically 10% from the measured ones, and within 25% four times in five, though small ones can be far off."}, "notes": ["The gradients are for atoms at rest. Vzz is the tensor's principal value of largest size. A coupling is the size of eQVzz/h, for the isotope's tabulated quadrupole moment Q (Stone, IAEA, INDC(NDS)-0833, 2021). A site's number counts its element's sites in the structure's order.", "Spin–orbit coupling is left out, which can move the gradients at and beside Hf. In our tests it moved some heavy elements' by next to nothing, and Bi's in Bi₂Se₃ by over half.", "The remaining notes are on the crystal's structure and ground state.", "r²SCAN puts Cu's and Ag's filled d levels too high, so such a compound's gap is typically 0.8 to 1.5 eV too narrow, and can close."], "structure": {"cell": {"a": 8.83, "c": 22.731}, "sites": [["Ag", "6b", 0, 0, 0], ["Hf", "12c", 0, 0, 0.1451], ["P", "18e", 0.2895, 0, 0.25], ["O", "36f", 0.0177, 0.2, 0.195], ["O", "36f", 0.0247, 0.195, 0.9121]], "relaxed_in": "r²SCAN", "starting_structure": "a calculated one from the Materials Cloud three-dimensional crystals database, as copied in the data set Massive Atomic Diversity"}, "values": {"sites": {"Ag": {"Vzz_1e21_V_per_m2": -3.9, "asymmetry": 0.0}, "Hf": {"Vzz_1e21_V_per_m2": -1.64, "asymmetry": 0.0, "isotope": "177Hf", "quadrupole_coupling_size_MHz": 133, "highest_NQR_line_MHz": 28.6}, "P": {"Vzz_1e21_V_per_m2": 0.4, "asymmetry": 0.33}, "O1": {"Vzz_1e21_V_per_m2": 9.46, "asymmetry": 0.04, "Vzz_axis": "towards a neighbouring P", "isotope": "17O", "quadrupole_coupling_size_MHz": 5.86, "highest_NQR_line_MHz": 1.76}, "O2": {"Vzz_1e21_V_per_m2": 9.28, "asymmetry": 0.32, "Vzz_axis": "towards a neighbouring P", "isotope": "17O", "quadrupole_coupling_size_MHz": 5.74, "highest_NQR_line_MHz": 1.69}}}, "ground_state": {"method": "r²SCAN", "program": "dft", "energy_above_hull_meV_per_atom": 0, "magnetic_order": "none"}, "notes_on_the_results": {"notes": ["By Löwdin's projections, O1's p orbital along the axis of Vzz holds 1.55 electrons, and the two across it 1.78 each on average; O2's p orbital along the axis of Vzz holds 1.55 electrons, and the two across it 1.78 each on average. These counts move charge from anions to cations, so they compare only between sites with like neighbours, and to about 0.03 electron. In our tests such counts followed large changes of a gradient, but not always those of about 10%."]}, "run_times": {"this_property": ["r²SCAN single point with electric field gradients (36 atoms, 108 k-points): 12 s on 16 vCPUs (AMD EPYC).", "r²SCAN single point (36 atoms, 108 k-points): 15 s on 16 vCPUs (AMD EPYC).", "Together these used 7.2 vCPU-minutes."]}}